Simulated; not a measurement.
{"formula": "Y8NTe4S3", "space_group": "R-3m", "property": "electric field gradients and quadrupole couplings", "method": {"name": "r²SCAN", "program": "dft", "known_error": "In our tests on 74 crystals, 83 quadrupole couplings of various elements lay typically 10% from the measured ones, and within 25% four times in five, though small ones can be far off."}, "notes": ["The gradients are for atoms at rest. Vzz is the tensor's principal value of largest size. A coupling is the size of eQVzz/h, for the isotope's tabulated quadrupole moment Q (Stone, IAEA, INDC(NDS)-0833, 2021). A site's number counts its element's sites in the structure's order.", "Spin–orbit coupling is left out, which can move the gradients at and beside Te. In our tests it moved some heavy elements' by next to nothing, and Bi's in Bi₂Se₃ by over half."], "caution": "Some of these results are doubtful; see the notes after them.", "structure": {"cell": {"a": 8.024, "c": 20.781}, "sites": [["Y", "6c", 0, 0, 0.2653], ["Y", "18h", 0.1535, 0.8465, 0.0646], ["N", "3a", 0, 0, 0], ["Te", "3b", 0, 0, 0.5], ["Te", "9d", 0.5, 0, 0.5], ["S", "9e", 0.5, 0, 0]], "relaxed_in": "r²SCAN", "starting_structure": "a calculated one from the Alexandria database"}, "values": {"sites": {"Y1": {"Vzz_1e21_V_per_m2": 1.06, "asymmetry": 0.0}, "Y2": {"Vzz_1e21_V_per_m2": -1.11, "asymmetry": 0.91}, "N": {"Vzz_1e21_V_per_m2": 0.02}, "Te1": {"Vzz_1e21_V_per_m2": 9.26, "asymmetry": 0.0}, "Te2": {"Vzz_1e21_V_per_m2": 10.7, "asymmetry": 0.52}, "S": {"Vzz_1e21_V_per_m2": 1.45, "asymmetry": 0.82, "isotope": "33S", "quadrupole_coupling_size_MHz": 2.43, "highest_NQR_line_MHz": 1.35}}}, "ground_state": {"method": "r²SCAN", "program": "dft", "energy_above_hull_meV_per_atom": 75, "magnetic_order": "none"}, "notes_on_the_results": {"notes": ["At N, a coarser mesh of k-points changes the gradient by 154%.", "By Löwdin's projections, N's p orbital along the axis of Vzz holds 1.41 electrons, and the two across it 1.40 each on average. These counts move charge from anions to cations, so they compare only between sites with like neighbours, and to about 0.03 electron. In our tests an imbalance of under 0.2 electron followed the gradient poorly.", "At Y1, Y2, Te1, Te2 and S, a coarser mesh of k-points may change the gradient by up to a quarter, or by 0.04 × 10²¹ V/m² where it is small.", "At N the asymmetry comes out as 0.00, with Vzz along c, and 14N's coupling and highest NQR line as 0.01 and 0.008 MHz. Only Vzz is given as a value, and it shows only that the gradient is near zero, since in a metal so small a one may be mostly the k-mesh's noise.", "Where the asymmetry is near 1, Vzz's sign and axis say little."]}, "run_times": {"this_property": ["r²SCAN single point with electric field gradients, 2 runs (16 atoms): 9 s (8×8×8 k-mesh) and 9 s (6×6×6 k-mesh) on 16 vCPUs (AMD EPYC).", "r²SCAN single point (16 atoms, 700 k-points): 27 s on 16 vCPUs (AMD EPYC).", "Together these used 12 vCPU-minutes."]}}